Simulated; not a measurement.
{"formula": "NH4LiPO3F", "space_group": "P2_1/c", "property": "phonon spectrum", "method": {"name": "harmonic phonons by finite displacements in r²SCAN+rVV10", "program": "The DFT code for the forces and phonopy 4.13 for the interpolation, with our own scripts for the force constants and sums", "known_error": "In our tests of r²SCAN on insulators without moments, the highest optical frequency at Γ, without any longitudinal shift, was typically 1.3% from the measured one (91 crystals) and the entropy at 298 K 1.2% (62), with nine in ten within about 6 and 4%, but one soft polar mode was 30% too low."}, "notes": ["The force constants are from frozen waves at 8 distinct wavevectors, on a superlattice that is at least 9 Å across. One 10.5 Å across wasn't run, since it might have passed our limits on one calculation's memory, time or number of runs.", "The LO–TO splitting is from Born charges and ε∞ found by perturbation theory with r²SCAN.", "The optical frequencies at Γ are without the shift of the longitudinal modes.", "The sums over the modes are given whether or not the crystal survives to each temperature, and leave out anharmonicity and thermal expansion.", "An instability between the calculated wavevectors could be missed, as could a weak one to a uniform strain.", "The Debye temperature is that of a Debye spectrum with the same mean frequency, and can lie far from the usual one, which rests on the sound waves.", "The dispersion's lines are in the reciprocal axes of the conventional cell, and run from Γ up to the wave that doubles the primitive cell. A point with * is interpolated, which is least sure for the lowest branches, and can make a real mode imaginary. At ζ = 0 the longitudinal modes have their shift for that direction. On a superlattice under 10 Å across, a low mode with * can be off by half or more, as one was in our test of HfVGe. Only the lowest and the highest modes are listed, and … stands for the rest.", "Wavevectors q are in the reciprocal axes of the conventional cell.", "The remaining notes are on the crystal's structure and ground state.", "The gap in r²SCAN+rVV10 is typically 20 to 30% too narrow, by our tests."], "caution": "Some of these results are doubtful; see the notes after them.", "values": {"has_imaginary_modes": null, "highest_frequency_cm-1": 3387, "optical_frequencies_at_gamma_cm-1": [54, 62, 84, 86, 91, 93, 103, 109, 109, 117, 117, 126, 127, 131, 134, 143, 155, 164, 174, 177, 178, 194, 194, 207, 217, 222, 225, 228, 238, 242, 251, 252, 263, 339, 341, 342, 348, 351, 354, 362, 369, 370, 375, 376, 389, 405, 406, 423, 428, 430, 432, 435, 437, 445, 448, 454, 464, 491, 491, 504, 511, 523, 532, 534, 538, 541, 552, 552, 557, 567, 574, 574, 585, 590, 592, 594, 596, 765, 788, 790, 797, 1002, 1005, 1008, 1011, 1117, 1120, 1121, 1129, 1160, 1166, 1167, 1177, 1449, 1449, 1467, 1468, 1470, 1470, 1495, 1495, 1509, 1515, 1516, 1521, 1722, 1723, 1729, 1730, 1730, 1730, 1774, 1775, 3077, 3081, 3082, 3083, 3180, 3182, 3189, 3189, 3211, 3212, 3247, 3273, 3361, 3361, 3362, 3372], "highest_longitudinal_frequency_at_gamma_cm-1": 3387, "frequencies_at_zone_boundary_cm-1": {"q = (0, 0, 1/2)": [33, 33, 41, 41, 60, 60, 86, 86, 105, 105, 106, 106, 117, 117, 122, 122, 131, 131, 153, 153, 173, 173, 182, 182, 192, 192, 212, 212, 228, 228, 235, 235, 251, 251, 266, 266, 339, 339, 345, 345, 353, 353, 366, 366, 372, 372, 383, 383, 406, 406, 426, 426, 433, 433, 435, 435, 447, 447, 464, 464, 491, 491, 507, 507, 528, 528, 540, 540, 549, 549, 562, 562, 572, 572, 580, 580, 595, 595, 596, 596, 789, 789, 798, 798, 1006, 1006, 1010, 1010, 1119, 1119, 1131, 1131, 1166, 1166, 1176, 1176, 1449, 1449, 1468, 1468, 1470, 1470, 1495, 1495, 1516, 1516, 1521, 1521, 1723, 1723, 1729, 1729, 1730, 1730, 1775, 1775, 3081, 3081, 3082, 3082, 3182, 3182, 3189, 3189, 3212, 3212, 3274, 3274, 3361, 3361, 3372, 3372], "q = (1/2, 1/2, 0)": [41, 41, 53, 53, 88, 88, 102, 102, 117, 117, 125, 125, 130, 130, 141, 141, 143, 143, 155, 155, 181, 181, 183, 183, 187, 187, 200, 200, 211, 211, 215, 215, 242, 242, 249, 249, 342, 342, 345, 345, 366, 366, 368, 368, 381, 381, 385, 385, 402, 402, 404, 404, 425, 425, 435, 435, 453, 453, 462, 462, 493, 493, 505, 505, 533, 533, 535, 535, 539, 539, 568, 568, 570, 570, 577, 577, 597, 597, 602, 602, 777, 777, 788, 788, 1011, 1011, 1011, 1011, 1124, 1124, 1126, 1126, 1185, 1185, 1188, 1188, 1453, 1453, 1479, 1479, 1480, 1480, 1497, 1497, 1510, 1510, 1515, 1515, 1725, 1725, 1732, 1732, 1746, 1746, 1771, 1771, 3088, 3088, 3090, 3090, 3182, 3182, 3189, 3189, 3219, 3219, 3245, 3245, 3368, 3368, 3375, 3375], "q = (1/2, 1/2, 1/2)": [42, 42, 51, 51, 92, 92, 98, 98, 118, 118, 121, 121, 130, 130, 141, 141, 148, 148, 151, 151, 180, 180, 182, 182, 189, 189, 200, 200, 212, 212, 215, 215, 242, 242, 249, 249, 343, 343, 344, 344, 365, 365, 368, 368, 383, 383, 384, 384, 402, 402, 406, 406, 428, 428, 431, 431, 454, 454, 462, 462, 498, 498, 498, 498, 533, 533, 537, 537, 537, 537, 568, 568, 570, 570, 577, 577, 598, 598, 602, 602, 777, 777, 788, 788, 1011, 1011, 1011, 1011, 1125, 1125, 1125, 1125, 1185, 1185, 1188, 1188, 1453, 1453, 1479, 1479, 1480, 1480, 1498, 1498, 1508, 1508, 1516, 1516, 1725, 1725, 1732, 1732, 1746, 1746, 1771, 1771, 3088, 3088, 3090, 3090, 3182, 3182, 3189, 3189, 3219, 3219, 3245, 3245, 3368, 3368, 3375, 3375], "q = (1/2, 0, 0)": [45, 60, 62, 76, 89, 91, 96, 100, 106, 109, 119, 122, 126, 128, 138, 151, 154, 155, 158, 166, 175, 180, 180, 183, 191, 200, 207, 209, 209, 214, 230, 237, 251, 254, 263, 266, 335, 338, 339, 342, 364, 366, 370, 374, 379, 380, 386, 387, 399, 401, 413, 416, 423, 430, 433, 439, 451, 461, 464, 468, 479, 485, 499, 510, 522, 526, 528, 530, 532, 542, 559, 566, 567, 571, 572, 578, 582, 582, 604, 616, 769, 776, 780, 794, 1004, 1005, 1005, 1006, 1110, 1114, 1122, 1131, 1167, 1172, 1220, 1227, 1447, 1450, 1473, 1475, 1480, 1486, 1488, 1491, 1512, 1515, 1517, 1519, 1725, 1726, 1736, 1736, 1737, 1738, 1771, 1772, 3079, 3081, 3087, 3088, 3188, 3190, 3190, 3191, 3223, 3232, 3254, 3260, 3361, 3363, 3372, 3375], "q = (1/2, 0, 1/2)": [54, 54, 79, 79, 84, 84, 91, 91, 110, 110, 117, 117, 130, 130, 145, 145, 153, 153, 165, 165, 180, 180, 182, 182, 191, 191, 209, 209, 212, 212, 234, 234, 253, 253, 264, 264, 336, 336, 341, 341, 367, 367, 370, 370, 380, 380, 387, 387, 400, 400, 416, 416, 426, 426, 433, 433, 460, 460, 464, 464, 483, 483, 503, 503, 526, 526, 527, 527, 539, 539, 562, 562, 570, 570, 574, 574, 582, 582, 610, 610, 771, 771, 789, 789, 1004, 1004, 1005, 1005, 1111, 1111, 1127, 1127, 1170, 1170, 1224, 1224, 1449, 1449, 1474, 1474, 1485, 1485, 1487, 1487, 1516, 1516, 1516, 1516, 1725, 1725, 1736, 1736, 1737, 1737, 1772, 1772, 3080, 3080, 3087, 3087, 3189, 3189, 3191, 3191, 3227, 3227, 3257, 3257, 3362, 3362, 3374, 3374], "q = (0, 1/2, 0)": [73, 73, 75, 75, 100, 100, 100, 100, 107, 107, 116, 116, 134, 134, 135, 135, 144, 144, 153, 153, 164, 164, 180, 180, 199, 199, 213, 213, 216, 216, 238, 238, 239, 239, 243, 243, 351, 351, 356, 356, 367, 367, 370, 370, 374, 374, 378, 378, 414, 414, 417, 417, 431, 431, 441, 441, 446, 446, 455, 455, 489, 489, 494, 494, 526, 526, 530, 530, 545, 545, 562, 562, 570, 570, 586, 586, 602, 602, 603, 603, 782, 782, 786, 786, 1009, 1009, 1015, 1015, 1130, 1130, 1144, 1144, 1168, 1168, 1177, 1177, 1453, 1453, 1468, 1468, 1484, 1484, 1496, 1496, 1508, 1508, 1515, 1515, 1720, 1720, 1733, 1733, 1737, 1737, 1773, 1773, 3090, 3090, 3104, 3104, 3180, 3180, 3189, 3189, 3218, 3218, 3245, 3245, 3369, 3369, 3374, 3374], "q = (0, 1/2, 1/2)": [74, 74, 74, 74, 98, 98, 101, 101, 107, 107, 113, 113, 138, 138, 138, 138, 143, 143, 151, 151, 166, 166, 175, 175, 205, 205, 212, 212, 216, 216, 238, 238, 239, 239, 243, 243, 351, 351, 355, 355, 367, 367, 371, 371, 375, 375, 376, 376, 414, 414, 415, 415, 431, 431, 444, 444, 444, 444, 454, 454, 489, 489, 495, 495, 524, 524, 530, 530, 547, 547, 561, 561, 570, 570, 586, 586, 601, 601, 603, 603, 782, 782, 786, 786, 1009, 1009, 1015, 1015, 1130, 1130, 1144, 1144, 1168, 1168, 1177, 1177, 1453, 1453, 1468, 1468, 1484, 1484, 1496, 1496, 1507, 1507, 1515, 1515, 1720, 1720, 1733, 1733, 1737, 1737, 1773, 1773, 3090, 3090, 3104, 3104, 3180, 3180, 3189, 3189, 3218, 3218, 3245, 3245, 3369, 3369, 3374, 3374]}, "dispersion_cm-1": {"(ζ, 0, 0)": {"ζ = 0": [0, 0, 0, 54, 62, 84, 87, 91, 93, 103, 109, 109, 117, 118, 126, 127, 131, "…", 3265, 3273, 3361, 3361, 3370, 3372], "ζ = 1/4*": [38, 41, 69, 74, 80, 84, 90, 93, 94, 110, 113, 116, 126, 127, 133, "…", 3264, 3360, 3362, 3371, 3374], "ζ = 1/2": [45, 60, 62, 76, 89, 91, 96, 99, 106, 109, 119, 122, 126, 128, 138, "…", 3260, 3361, 3363, 3372, 3375]}, "(0, ζ, 0)": {"ζ = 0": [0, 0, 0, 54, 62, 84, 87, 91, 93, 103, 109, 109, 117, 117, 126, 127, 131, "…", 3247, 3274, 3361, 3361, 3362, 3387], "ζ = 1/4*": [44, 54, 64, 70, 73, 79, 90, 92, 105, 106, 110, 111, 119, 123, 133, "…", 3258, 3364, 3365, 3368, 3381], "ζ = 1/2": [73, 73, 75, 75, 100, 100, 100, 100, 107, 107, 116, 116, 134, 134, 135, 135, 144, 144, 153, 153, 164, 164, 180, 180, 199, 199, 213, 213, 216, 216, "…", 3189, 3189, 3218, 3218, 3245, 3245, 3369, 3369, 3374, 3374]}, "(0, 0, ζ)": {"ζ = 0": [0, 0, 0, 54, 62, 84, 87, 91, 93, 103, 109, 109, 117, 118, 126, 127, 131, "…", 3273, 3274, 3361, 3361, 3371, 3372], "ζ = 1/4*": [18, 20, 31, 48, 55, 81, 83, 89, 99, 102, 108, 109, 117, 118, 122, "…", 3274, 3274, 3361, 3361, 3372, 3372], "ζ = 1/2": [33, 33, 41, 41, 60, 60, 86, 86, 105, 105, 106, 106, 117, 117, 123, 123, 131, 131, 153, 153, 173, 173, 182, 182, 192, 192, 212, 212, 227, 227, "…", 3189, 3189, 3212, 3212, 3274, 3274, 3361, 3361, 3372, 3372]}}, "density_of_states": {"bin_width_cm-1": 200, "percent_of_modes": [19, 18, 22, 4, 0, 9, 1, 9, 6, 0, 0, 0, 0, 0, 0, 6, 6]}, "mean_frequency_cm-1": 954, "mean_frequency_by_element_cm-1": {"Li": 441, "P": 636, "O": 497, "N": 628, "H": 1739, "F": 340}, "debye_temperature_of_the_mean_frequency_K": 1829, "widest_gap_cm-1": 1302, "branch_groups": [{"branches": 36, "range_cm-1": [0, 272], "kinetic_energy_percent": {"O": 36, "N": 25, "F": 17, "P": 11}}, {"branches": 28, "range_cm-1": [335, 516], "kinetic_energy_percent": {"Li": 31, "H": 29, "O": 27}}, {"branches": 16, "range_cm-1": [522, 616], "kinetic_energy_percent": {"O": 43, "H": 22, "Li": 14, "P": 11}}, {"branches": 4, "range_cm-1": [765, 810], "kinetic_energy_percent": {"F": 51, "P": 40}}, {"branches": 4, "range_cm-1": [1002, 1016], "kinetic_energy_percent": {"O": 88, "P": 12}}, {"branches": 8, "range_cm-1": [1110, 1228], "kinetic_energy_percent": {"O": 55, "P": 43}}, {"branches": 2, "range_cm-1": [1447, 1453], "kinetic_energy_percent": {"H": 87, "N": 12}}, {"branches": 6, "range_cm-1": [1467, 1498], "kinetic_energy_percent": {"H": 87, "N": 12}}, {"branches": 4, "range_cm-1": [1507, 1521], "kinetic_energy_percent": {"H": 88, "N": 11}}, {"branches": 6, "range_cm-1": [1720, 1747], "kinetic_energy_percent": {"H": 100}}, {"branches": 2, "range_cm-1": [1771, 1775], "kinetic_energy_percent": {"H": 100}}, {"branches": 4, "range_cm-1": [3077, 3114], "kinetic_energy_percent": {"H": 94}}, {"branches": 6, "range_cm-1": [3180, 3232], "kinetic_energy_percent": {"H": 94}}, {"branches": 2, "range_cm-1": [3244, 3287], "kinetic_energy_percent": {"H": 91}}, {"branches": 4, "range_cm-1": [3360, 3387], "kinetic_energy_percent": {"H": 93}}], "zero_point_energy_meV_per_atom": 177.3, "vibrational_free_energy_meV_per_atom": {"50 K": 177, "100 K": 176, "200 K": 170, "298 K": 159, "600 K": 100, "1000 K": -19}, "vibrational_entropy_J_per_K_mol_atoms": {"50 K": 1.0, "100 K": 3.4, "200 K": 8.5, "298 K": 13.0, "600 K": 23.6, "1000 K": 33.3}, "isochoric_heat_capacity_J_per_K_mol_atoms": {"50 K": 2.1, "100 K": 5.1, "200 K": 9.8, "298 K": 12.7, "600 K": 17.4, "1000 K": 20.4}, "isochoric_specific_heat_at_298_K_J_per_g_K": 1.13, "mean_on_site_force_constant_N_per_m": {"Li": 85, "P": 1066, "O": 357, "N": 1013, "H": 254, "F": 202}, "rms_displacement_along_one_axis_at_298_K_Å": null, "rms_displacement_along_one_axis_at_0_K_Å": null, "rms_displacement_by_axis_at_298_K_Å": null}, "structure": {"cell": {"a": 5.47, "b": 4.935, "c": 14.084, "beta": 91.36}, "sites": [["Li", "4e", 0.1835, 0.0601, 0.2459], ["P", "4e", 0.297, 0.5653, 0.1429], ["O", "4e", 0.1269, 0.0714, 0.7106], ["O", "4e", 0.2409, 0.6365, 0.6257], ["O", "4e", 0.4335, 0.012, 0.3397], ["N", "4e", 0.24, 0.5439, 0.4225], ["H", "4e", 0.0602, -0.0053, 0.9029], ["H", "4e", 0.2548, -0.0601, 0.9955], ["H", "4e", 0.3025, 0.7209, 0.3912], ["H", "4e", 0.3407, 0.1172, 0.8991], ["F", "4e", 0.2396, 0.0733, 0.5424]], "relaxed_in": "r²SCAN+rVV10", "starting_structure": "a measured one from the Crystallography Open Database"}, "ground_state": {"method": "r²SCAN+rVV10", "program": "dft", "energy_above_hull_meV_per_atom": 0, "magnetic_order": "none"}, "notes_on_the_results": {"notes": ["The zone's boundary is listed only where a wave doubles the cell. The softest mode there has 41% of its kinetic energy on O, 26% on P and 15% on F, and moves the atoms mostly along a.", "A mode at Γ or on the zone's boundary is too soft, beside the calculation's noise, to be sure of its frequency or that it's real, so the displacements are unsettled and may be far off, and the sums at 50 to 200 K are less sure than the rest."]}, "run_times": {"this_property": ["r²SCAN+rVV10 single point, 300 runs: from 8 s (44 atoms, 64 k-points) to 83 s (88 atoms, 32 k-points) on 16 vCPUs, summing to 2.5 h.", "r²SCAN DFPT permittivity and Born charges with their ground state (44 atoms, 32 k-points, further k-points of its own for the field's response): 27 s on 16 vCPUs (AMD EPYC).", "phonopy, phonon spectrum and thermal properties from given force constants (44 atoms): 18 s on 4 vCPUs (AMD EPYC).", "phonopy, phonon density of states from given force constants (44 atoms): 7 s on 4 vCPUs (AMD EPYC).", "phonopy, phonon dispersion from given force constants (44 atoms): 2 s on 4 vCPUs (AMD EPYC).", "Together these used 40 vCPU-hours."]}}